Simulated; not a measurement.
{"formula": "Cu4ZnSn", "space_group": "F-43m", "property": "Bader charges", "method": {"name": "r²SCAN, with Bader's analysis of the density", "program": "our DFT code", "known_error": "In our tests on over 100 crystals, our DFT code's and VASP's mean charges of an element differed by 0.01 e in the median, and by about 0.3 e at most, in perchlorates, where our DFT code's match a calculation with all the electrons."}, "notes": ["A Bader charge is not an oxidation state: in a salt it's usually smaller, and in an alloy it also counts how the atoms share the space.", "Our own script averages the atoms' charges, and gives any maximum of the density on a bond between two like atoms of a non-metal or metalloid to those atoms.", "Electrons between the atoms, as in an electride, count as an atom's unless the density has a maximum there.", "The values leave out spin–orbit coupling.", "The remaining notes are on the crystal's structure and ground state.", "r²SCAN puts grey tin, the reference for Sn, about 0.1 eV per atom too far below white tin, the metal (against the real difference in Mehl et al., arXiv:2010.07168). So a metal's formation energy can be about 0.1 eV too high for each Sn atom, as our fit to measured intermetallics also finds, with a wide scatter. That changes its energy above the hull only where elemental Sn is a competing phase."], "values": {"mean_charges_e": {"Cu": -0.16, "Zn": 0.37, "Sn": 0.29}, "mean_basin_volumes_Å3": {"Cu": 12.5, "Zn": 13.4, "Sn": 19.0}}, "structure": {"cell": {"a": 6.911}, "sites": [["Cu", "16e", 0.6255, 0.6255, 0.6255], ["Zn", "4a", 0, 0, 0], ["Sn", "4c", 0.25, 0.25, 0.25]], "relaxed_in": "r²SCAN", "starting_structure": "a calculated one from the Alexandria database"}, "ground_state": {"method": "r²SCAN", "program": "our DFT code", "energy_above_hull_meV_per_atom": 77, "magnetic_order": "none"}, "notes_on_the_results": {"notes": ["The remaining notes are on the crystal's structure and ground state.", "The crystal's relaxation began in space group R3m with 6 atoms in the primitive cell, and ended within 0.03 Å of the higher symmetry of space group F-43m."]}, "run_times": {"this_property": ["Our DFT code, r²SCAN single point with Bader charges (6 atoms, 10×10×10 k-mesh): 25 s on 4 vCPUs (AMD EPYC)."]}}